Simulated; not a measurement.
{"title": "The residual resistivity of NiAl (CsCl type) with Ru on sites of Ni, 11.8 for each 100 of all its sites, which is 24% of its Ni sites", "composition, at.%": {"Ni": 38.2, "Al": 50.0, "Ru": 11.8}, "the perfect crystal": "NiAl (CsCl type), Pm-3m (221)", "series": ["The residual resistivity of NiAl (CsCl type) with Ru on sites of Ni", "The residual resistivity of NiAl (CsCl type) with defects, about 12 for each 100 of all the crystal's sites", "The residual resistivity of aluminides with Ru on sites of the other element, about 12 for each 100 of all the crystal's sites"], "method": "The Kubo–Greenwood formula, summed by our own script on the levels and velocities of plane-wave PAW DFT in VASP 6.6.1, in r²SCAN, PBEsol and LDA, all on structures that PBEsol relaxed at 400 eV on 2×2×2 k-points. Each method has one self-consistent run on each cell, on 8 other inequivalent k-points, at 400 eV, with a Gaussian smearing of 0.1 eV and the PBE PAW datasets Al, Ni and Ru. These cells have no spin, since PBEsol, begun with parallel moments, had kept none over 0.15 μB by the end of its relaxation, though its iterations can lose weak ones. A periodic cell conducts perfectly by itself, so each one's conductivity, as a mean over directions, was summed with an added scattering rate η of 0.1 to 0.5 eV (a Lorentzian's half width), and fitted to 1/(ρ + aη) + cη. The result is the cells' mean ρ, and the extrapolation is our own. The atoms are at rest, so it leaves out phonons, as well as grain boundaries, surfaces, spin–orbit coupling and localisation beyond the cell.", "structures found by": "Three supercells of different shapes each had 106 Ni and 106 Al sites. In each, 25 random Ni atoms were replaced by Ru. Each cell was shaken and relaxed on the learned potential PET-MAD, and PBEsol then relaxed its atoms and its cell. The disorder is frozen in, and wasn't annealed. We didn't calculate whether the crystal would hold so much, or would hold it in this form, so a real film may instead have other defects, clusters or a second phase.", "our tests": "We compared about 680 of our results with about 3 defects for each 100 sites, in PBEsol, with the dilute limit by another method and program, which they needn't match exactly. In hosts with ample carriers, about 530 defects with no spin gave a median of 0.99 times that limit, with four fifths between 0.78 and 1.22 times, and all between 0.3 and 2.5. Another 70 weak scatterers, whose limit is under 5 µΩ·cm, gave 0.8 to 2.3 times, and 34 that were run with spin 0.2 to 1.9. In semimetals and other hosts with few carriers, 46 gave 0.1 to 3.3 times. That leaves out the cases that we call unresolved and ten whose guests lay in another place, and no larger amount was compared. The functionals share these errors, so their spread is no bound on them.", "lab check": "This method narrowly passed its lab check on crystals. r²SCAN (or PBEsol, for three with moments) was off by a factor of 1.32 on average, where our limit for passing is 1.35, against the measured residual resistivities of 21 crystals with 2 to 26% of vacancies or solutes. It gave 0.6 to 1.3 times the measured value, but 3.5 times for one nitride whose perfect crystal is unstable. It put in the right order all ten pairs that differ only in amount, and whose measured values differ by over 20%. None had interstitials or exchanged atoms, and none was of NiAl, TiN, Ru, Mo, Rh or Ir.", "results": {"r²SCAN": {"the residual resistivity, in µΩ·cm": 48.6, "the same from each cell alone, µΩ·cm": [44.5, 43.4, 58.0], "the same from η of 0.2 to 0.6 eV, µΩ·cm": 50.6, "the same for the perfect crystal, which should give zero, µΩ·cm": 0.3, "states at the Fermi level, per eV and atom": 0.42, "the perfect crystal's states there": 0.38}, "PBEsol": {"the residual resistivity, in µΩ·cm": 47.2, "the same from each cell alone, µΩ·cm": [41.9, 45.6, 54.0], "the same from η of 0.2 to 0.6 eV, µΩ·cm": 49.1, "the same for the perfect crystal, which should give zero, µΩ·cm": 0.3, "states at the Fermi level, per eV and atom": 0.44, "the perfect crystal's states there": 0.39}, "LDA": {"the residual resistivity, in µΩ·cm": 47.0, "the same from each cell alone, µΩ·cm": [41.7, 47.0, 52.4], "the same from η of 0.2 to 0.6 eV, µΩ·cm": 48.9, "the same for the perfect crystal, which should give zero, µΩ·cm": 0.3, "states at the Fermi level, per eV and atom": 0.44, "the perfect crystal's states there": 0.39}}, "the methods' range, as % of their mean": 3, "the resistivity over the number of defects for each 100 of all the sites, µΩ·cm": {"r²SCAN": 4.1, "PBEsol": 4.0, "LDA": 4.0}, "each element's rough share of the states at the Fermi level within the atoms' spheres, in r²SCAN, %": {"Ni": 71, "Al": 6, "Ru": 23}, "the relaxed cells, in PBEsol": {"density, g/cm³": 6.55, "the perfect crystal's density, g/cm³": 6.1, "swelling over the perfect crystal with as many sites, % by volume (unsure by 0.5 points or more)": 3.9, "the largest principal strain of any cell against the perfect crystal, at equal volumes, % (unsure by up to 2 points)": 0.4, "rms move of the atoms from their sites, Å": 0.04, "shortest and typical distance from an atom of the first element to the nearest of the second, Å": {"Ru–Ru": [2.92, 2.95], "Ru–Ni": [2.81, 2.85], "Ru–Al": [2.47, 2.5], "Ni–Ni": [2.8, 2.85], "Ni–Al": [2.43, 2.47], "Al–Al": [2.78, 2.84]}}, "the first cell": {"vectors, Å": [[0.002, -11.582, 5.793], [2.895, -5.791, -11.586], [14.457, 2.891, 2.894]], "atoms, Å": [["Al", 4.38, -10.17, -7.29], ["Al", 4.35, -15.93, -4.34], ["Al", 4.38, -13.02, -4.32], ["Al", 4.35, -12.97, -1.43], ["Al", 4.36, -10.14, -4.29], ["Al", 4.35, -10.13, -1.44], ["Al", 4.31, -10.11, 1.42], ["Al", 4.28, -10.13, 4.35], ["Al", 4.37, -7.22, -7.26], ["Al", 4.35, -7.27, -4.32], ["Al", 4.36, -7.27, -1.42], ["Al", 4.31, -7.29, 1.4], ["Al", 4.28, -7.26, 4.32], ["Al", 4.36, -4.36, -7.24], ["Al", 4.36, -4.35, -4.31], ["Al", 4.34, -4.36, -1.43], ["Al", 4.31, -4.35, 1.42], ["Al", 7.23, -10.15, -7.28], ["Al", 4.31, -12.98, 1.44], ["Al", 4.31, -1.4, -1.42], ["Al", 4.34, -1.43, 1.45], ["Al", 7.23, -15.94, -4.32], ["Al", 7.2, -13.03, -4.33], ["Al", 7.24, -13.01, -1.44], ["Al", 7.25, -10.13, -4.35], ["Al", 7.24, -10.11, -1.41], ["Al", 7.25, -10.11, 1.42], ["Al", 7.27, -10.12, 4.33], ["Al", 7.28, -7.25, -7.28], ["Al", 7.28, -7.26, -4.31], ["Al", 7.24, -7.26, -1.43], ["Al", 7.24, -7.28, 1.42], ["Al", 7.24, -7.28, 4.3], ["Al", 10.14, -13.06, -4.32], ["Al", 7.26, -4.35, -7.27], ["Al", 7.26, -4.35, -4.3], ["Al", 7.26, -4.37, -1.47], ["Al", 7.27, -4.35, 1.43], ["Al", 7.22, -4.31, 4.31], ["Al", 7.27, -13.0, 1.46], ["Al", 7.29, -1.42, -1.47], ["Al", 7.26, -1.43, 1.44], ["Al", 10.12, -7.25, -7.27], ["Al", 10.14, -4.36, -10.12], ["Al", 10.18, -13.02, -1.44], ["Al", 10.12, -10.09, -4.36], ["Al", 10.16, -10.11, -1.42], ["Al", 10.14, -10.12, 1.44], ["Al", 10.12, -10.09, 4.32], ["Al", 10.11, -7.26, -4.34], ["Al", 10.12, -7.26, -1.43], ["Al", 10.12, -7.24, 1.45], ["Al", 10.12, -7.27, 4.31], ["Al", 13.0, -13.07, -4.34], ["Al", 10.14, -4.37, -7.26], ["Al", 10.14, -4.39, -4.32], ["Al", 10.1, -4.39, -1.47], ["Al", 10.09, -4.37, 1.44], ["Al", 10.1, -4.36, 4.32], ["Al", 10.15, -1.41, -4.33], ["Al", 10.11, -1.42, -1.48], ["Al", 10.09, -1.43, 1.43], ["Al", 12.99, -7.22, -7.25], ["Al", 10.1, 1.47, 1.46], ["Al", 12.96, -13.02, -1.44], ["Al", 12.99, -10.13, -4.34], ["Al", 12.99, -10.11, -1.42], ["Al", 13.01, -10.12, 1.45], ["Al", 13.03, -10.09, 4.32], ["Al", 12.96, -7.26, -4.35], ["Al", 12.98, -7.27, -1.42], ["Al", 13.01, -7.25, 1.45], ["Al", 13.04, -7.27, 4.31], ["Al", 13.05, -7.26, 7.25], ["Al", 12.98, -4.39, -7.25], ["Al", 12.95, -4.38, -4.35], ["Al", 12.98, -4.39, -1.43], ["Al", 13.02, -4.38, 1.44], ["Al", 13.05, -4.37, 4.33], ["Al", 15.94, -10.16, -4.36], ["Al", 12.97, -1.41, -4.33], ["Al", 13.01, -1.4, -1.45], ["Al", 13.04, -1.43, 1.45], ["Al", 13.02, -1.44, 4.31], ["Al", 13.04, 1.49, 1.48], ["Al", 15.9, -4.34, -7.28], ["Al", 15.92, -13.05, -1.46], ["Al", 15.89, -10.12, -1.41], ["Al", 15.88, -10.11, 1.46], ["Al", 1.43, -12.99, 1.43], ["Al", 15.92, -7.25, -4.35], ["Al", 15.91, -7.26, -1.4], ["Al", 1.44, -10.15, -1.45], ["Al", 1.43, -10.15, 1.42], ["Al", 1.45, -10.12, 4.36], ["Al", 15.88, -4.35, -4.34], ["Al", 15.9, -4.38, -1.43], ["Al", 1.42, -7.28, -1.43], ["Al", 1.42, -7.27, 1.43], ["Al", 4.36, -13.06, -7.27], ["Al", 15.87, -1.44, -4.33], ["Al", 1.42, -4.32, -4.33], ["Al", 1.42, -4.34, -1.41], ["Al", 1.46, -4.36, 1.42], ["Al", 1.45, -1.4, -1.41], ["Al", 4.37, -7.2, -10.15], ["Ni", 0.04, -5.78, 2.9], ["Ni", 2.92, -17.35, -5.8], ["Ni", 2.92, -14.46, -5.75], ["Ni", 2.92, -11.57, -2.89], ["Ni", 2.86, -11.55, -0.03], ["Ni", 2.89, -11.57, 2.89], ["Ni", 2.9, -8.72, -5.8], ["Ni", 2.9, -8.7, -2.86], ["Ni", 2.88, -8.71, 0.0], ["Ni", 2.82, -8.73, 2.86], ["Ni", 2.87, -5.79, -8.7], ["Ni", 2.84, -5.83, -0.01], ["Ni", 2.89, -5.84, 2.81], ["Ni", 2.89, -2.87, -5.79], ["Ni", 2.91, -2.88, 0.01], ["Ni", 2.86, 0.03, 0.05], ["Ni", 5.79, -14.46, -5.77], ["Ni", 5.77, -14.47, -2.88], ["Ni", 5.79, -11.58, -5.8], ["Ni", 5.83, -11.56, -2.85], ["Ni", 5.78, -11.56, 0.02], ["Ni", 5.78, -8.67, -8.72], ["Ni", 5.81, -8.71, -2.89], ["Ni", 5.78, -8.71, -0.03], ["Ni", 5.77, -8.69, 2.9], ["Ni", 5.82, -5.78, -8.7], ["Ni", 5.8, -5.82, -2.86], ["Ni", 5.81, -5.79, -0.01], ["Ni", 5.78, -2.86, -2.88], ["Ni", 5.8, -2.92, 2.85], ["Ni", 5.81, 0.01, -0.01], ["Ni", 8.69, -14.46, -2.9], ["Ni", 8.67, -11.62, -5.81], ["Ni", 8.72, -11.57, -0.01], ["Ni", 8.67, -11.54, 2.87], ["Ni", 8.69, -8.67, -5.83], ["Ni", 8.69, -8.7, -2.86], ["Ni", 8.69, -8.7, 0.01], ["Ni", 8.72, -8.7, 2.86], ["Ni", 8.65, -8.68, 5.79], ["Ni", 8.7, -5.8, -8.72], ["Ni", 8.7, -5.79, -5.8], ["Ni", 8.7, -5.85, -2.86], ["Ni", 8.69, -5.83, 0.01], ["Ni", 8.65, -5.81, 2.87], ["Ni", 8.72, -2.9, -2.91], ["Ni", 8.67, -2.9, -0.05], ["Ni", 8.68, -2.87, 2.88], ["Ni", 8.71, 0.05, 0.01], ["Ni", 11.58, -14.51, -2.89], ["Ni", 11.56, -11.57, -2.91], ["Ni", 11.59, -11.55, 0.04], ["Ni", 11.53, -11.53, 2.9], ["Ni", 11.54, -8.69, -5.8], ["Ni", 11.55, -8.68, -2.87], ["Ni", 11.56, -8.66, 0.0], ["Ni", 11.57, -8.67, 2.86], ["Ni", 11.57, -8.69, 5.81], ["Ni", 11.55, -5.79, -8.69], ["Ni", 11.52, -5.84, -5.81], ["Ni", 11.56, -5.85, -2.91], ["Ni", 11.55, -5.81, 0.02], ["Ni", 11.56, -5.81, 2.89], ["Ni", 11.56, -2.91, -5.77], ["Ni", 11.54, -2.91, -2.89], ["Ni", 11.55, 0.02, 2.88], ["Ni", 14.44, -14.48, -2.88], ["Ni", 14.45, -11.58, 0.0], ["Ni", 14.45, -11.56, 2.88], ["Ni", 14.46, -8.69, -2.89], ["Ni", 14.42, -8.7, 0.02], ["Ni", 14.45, -8.7, 2.89], ["Ni", 14.5, -8.67, 5.8], ["Ni", 14.46, -5.79, -5.8], ["Ni", 14.45, -5.84, 0.01], ["Ni", 14.48, -5.82, 2.84], ["Ni", 14.47, -5.82, 5.77], ["Ni", 14.44, -2.91, 0.01], ["Ni", 14.45, -2.92, 2.88], ["Ni", 14.46, 0.06, 0.04], ["Ni", 14.49, 0.02, 2.92], ["Ru", 2.9, -14.48, -2.86], ["Ru", 2.93, -11.59, -5.78], ["Ru", 2.91, -8.67, -8.72], ["Ru", 2.89, -5.8, -5.8], ["Ru", 2.88, -5.83, -2.84], ["Ru", 2.86, -2.85, -2.89], ["Ru", 5.79, -11.54, 2.89], ["Ru", 5.81, -8.74, -5.8], ["Ru", 5.77, -8.71, 5.81], ["Ru", 5.85, -5.81, -5.78], ["Ru", 5.76, -5.83, 2.87], ["Ru", 5.79, -2.85, -5.77], ["Ru", 5.81, -2.88, -0.02], ["Ru", 8.7, -11.56, -2.89], ["Ru", 8.75, -2.89, -5.79], ["Ru", 11.53, -11.59, -5.82], ["Ru", 11.6, -5.85, 5.76], ["Ru", 11.55, -2.92, -0.04], ["Ru", 11.56, -2.89, 2.88], ["Ru", 11.59, 0.07, -0.01], ["Ru", 14.44, -11.58, -2.86], ["Ru", 14.46, -8.66, -5.78], ["Ru", 14.44, -5.85, -2.87], ["Ru", 14.4, -2.91, -5.83], ["Ru", 14.39, -2.88, -2.87]]}, "run_times": ["relaxations with the learned potential PET-MAD, and not DFT, 4 runs (212 atoms): 29 to 68 s each on 4 vCPUs (AMD EPYC).", "PBEsol test for moments, in VASP, 4 runs (212 atoms): 1,815 to 2,329 s each on 32 vCPUs (AMD EPYC, Intel Xeon).", "PBEsol relaxation, in VASP, 4 runs (212 atoms): 535 to 2,808 s each on 32 vCPUs (AMD EPYC, Intel Xeon).", "r²SCAN single point with optical matrix elements, in VASP, 6 runs (212 atoms): 2,222 to 4,681 s each on 32 vCPUs (AMD EPYC, Intel Xeon).", "PBEsol single point with optical matrix elements, in VASP, 6 runs (212 atoms): 1,625 to 3,192 s each on 32 vCPUs (AMD EPYC).", "LDA single point with optical matrix elements, in VASP, 6 runs (212 atoms): 1,559 to 4,740 s each on 32 vCPUs (AMD EPYC, Intel Xeon)."]}